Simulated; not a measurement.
{"formula": "Mn5Pt6Ga", "space_group": "Immm", "property": "Bader charges", "method": {"name": "r²SCAN, with Bader's analysis of the density", "program": "our DFT code", "known_error": "In our tests on over 100 crystals, our DFT code's and VASP's mean charges of an element differed by 0.01 e in the median, and by about 0.3 e at most, in perchlorates, where our DFT code's match a calculation with all the electrons."}, "notes": ["A Bader charge is not an oxidation state: in a salt it's usually smaller, and in an alloy it also counts how the atoms share the space.", "Our own script averages the atoms' charges, and gives any maximum of the density on a bond between two like atoms of a non-metal or metalloid to those atoms.", "Electrons between the atoms, as in an electride, count as an atom's unless the density has a maximum there.", "The values leave out spin–orbit coupling.", "The remaining notes are on the crystal's structure and ground state.", "A non-collinear magnetic order, of which none was calculated, may be lower.", "r²SCAN can give a metal moments that are too large, or that the real one lacks, and can choose the wrong order.", "r²SCAN's large moments on Mn made several metals' volumes over 5% too large in our tests."], "caution": "The crystal's structure or ground state is in some doubt; see the notes after the results.", "values": {"mean_charges_e": {"Mn": 0.96, "Pt": -0.93, "Ga": 0.77}, "mean_basin_volumes_Å3": {"Mn": 10.2, "Pt": 19.1, "Ga": 10.9}}, "structure": {"cell": {"a": 4.036, "b": 7.218, "c": 12.134}, "sites": [["Mn", "2a", 0, 0, 0], ["Mn", "4i", 0, 0, 0.3255], ["Mn", "4j", 0.5, 0, 0.1627], ["Pt", "4h", 0, 0.2395, 0.5], ["Pt", "8l", 0, 0.2553, 0.1654], ["Ga", "2d", 0.5, 0, 0.5]], "relaxed_in": "r²SCAN", "starting_structure": "a calculated one from the Alexandria database"}, "ground_state": {"method": "r²SCAN", "program": "our DFT code", "energy_above_hull_meV_per_atom": 19, "magnetic_order": "ferrimagnetic", "kind_of_order_is_decided_in_this_method": false}, "notes_on_the_results": {"notes": ["The remaining notes are on the crystal's structure and ground state.", "The magnetic order is undecided, since the lowest states are too close to rank with confidence."]}, "run_times": {"this_property": ["Our DFT code, r²SCAN single point with Bader charges (12 atoms, 480 k-points, spin-polarised): 47 s on 16 vCPUs (Intel Xeon)."]}}